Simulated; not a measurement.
{"formula": "CaZnOS", "space_group": "P6_3mc", "property": "refractive index and optical absorption", "method": {"name": "r²SCAN by independent particles, moved to HSE06's gap, without excitons, local fields, phonons or spin–orbit coupling", "program": "dft", "known_error": "In our tests on 54 crystals with direct gaps over 1.2 eV, it missed the refractive index measured below the gap by 3% on average, while Abbe numbers were about a quarter too high, and absorption near the edge was often only half the measured."}, "notes": ["The remaining notes are on the crystal's structure and ground state.", "The gap in r²SCAN is typically 20 to 30% too narrow, by our tests."], "values": {"refractive_index_at_long_wavelengths": 2.08, "electronic_permittivity": 4.35, "refractive_index_at_589_nm": 2.15, "refractive_index_at_589_nm_by_polarisation": {"across c": 2.18, "along c": 2.07}, "birefringence_at_long_wavelengths": 0.099, "birefringence_at_589_nm": 0.113, "abbe_number": 24, "onset_of_direct_absorption_at_1_per_μm_eV": 4.07, "onset_above_band_gap_eV": 0.03, "onset_of_direct_absorption_at_10_per_μm_eV": 4.87, "direct_absorption_at_589_nm_per_μm": 0, "efficiency_of_an_ideal_solar_cell_0.5_μm_thick_by_direct_absorption_percent": 0.0}, "structure": {"cell": {"a": 3.75, "c": 11.332}, "sites": [["Ca", "2b", "1/3", "2/3", 0], ["Zn", "2a", 0, 0, 0.229], ["O", "2a", 0, 0, 0.0616], ["S", "2b", "1/3", "2/3", 0.3107]], "relaxed_in": "r²SCAN", "starting_structure": "a calculated one from the Materials Project"}, "measured": ["The measured optical gap is 4.5 eV, the peak of the host exciton's band, not its onset, at 10 K, by luminescence excitation spectroscopy, on a powder, taken here to be of the form with space group P6_3mc (Budde et al., Optical Materials, 2017).", "A measured optical gap includes the effect of vibrations, which usually narrow it, by as much as 1 eV in the widest gaps. The exciton's binding lowers it too, and only some calculations include that. It can lie above a calculated one where the gap is indirect or forbidden, or where it is read from a Tauc plot, which depends on the kind of transition that is assumed."], "ground_state": {"method": "r²SCAN", "program": "dft", "energy_above_hull_meV_per_atom": 5, "magnetic_order": "none"}, "notes_on_the_results": {"notes": ["Every transition is moved up by 0.65 eV, which makes the least direct gap 4.04 eV, as in HSE06. That is also its band gap.", "The transition across r²SCAN's least direct gap, at Γ, is allowed: its Kane energy 2|p|²/m is 6.8 eV, as a mean over polarisations (10 across c and 0.00 along c). That is summed over the 2 transitions within about 0.03 eV of the lowest.", "Some polarisation reaches 1 per μm at 4.06 eV, and at 4.27 eV all of them do, a spread of 0.21 eV. By axis, it is first reached at 4.06 eV across c and 4.27 eV along c.", "Up to 11 eV, the mean ε₂, smoothed, has peaks of 6.9 at 6.1 eV and 9.1 at 7.8 eV.", "The onsets share the error of HSE06's gap. In our tests on crystals other than halides to which it gave 4 to 6 eV, HSE06 missed 14 measured band gaps by 0.4 eV on average, nearly always too narrow, and 28 edges of absorption by as much, either way."]}, "run_times": {"this_property": ["HSE06 single point (8 atoms, 50 k-points): 6 s on 16 vCPUs (AMD EPYC).", "r²SCAN single point with independent-particle optics, 2 runs (8 atoms, 192 k-points): 8 s (1 k-point for the optics, 25 empty bands) and 1.8 min (39 empty bands) on 4 vCPUs (AMD EPYC).", "Together these used 9.2 vCPU-minutes."]}}